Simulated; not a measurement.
{"material": "ZnS with Mg on 16.7% of the cation sites, stress-free", "series": ["Wurtzites with 8 Mg on cation sites, in a cell of 48 formula units, stress-free: the host changes", "ZnS with n Mg on cation sites, in a cell of 48 formula units, stress-free: the number n changes", "ZnS with 8 X on cation sites, in a cell of 48 formula units, stress-free: the element X changes"], "method": "Plane-wave PAW DFT in our DFT code, with static nuclei, in a neutral periodic cell of 48 formula units, Zn40Mg8S48. Structures were searched with the learned potential PET-MAD, which also proposed the steps, and relaxed on r²SCAN+rVV10's forces at the k-point (¼, ¼, ¼). Values in r²SCAN, PBEsol and LDA are each relaxed again in that functional, on its own lattice, and HSE06's are single points on the r²SCAN+rVV10 structures. Energies, gaps and charges are taken on four k-points that include Γ, after a search for lower electronic states, which also tries spin in the main method, and in the others if the gap is narrow. A gap is between the last filled and the first empty level there, a defect's included. The smooth cutoff is centred at 570 eV, or 510 eV in HSE06. The cell's size and c/a are free, and it keeps its hexagonal or cubic shape. The cations are in one fixed quasi-random arrangement. Coordinations are Hoppe's effective ones, with their weighted bond lengths. The layered structure is the wurtzite's own cell, relaxed with each column's mean buckling held at zero, so it needn't be a minimum. Rock salt and zinc blende have a quasi-random arrangement of their own. Two cells' levels are lined up by the mean electrostatic potential at their S atoms. There is no vibrational, surface or interface energy.", "known_errors": ["The checks against measurements give mean differences, for r²SCAN+rVV10 unless another method is named. Our marks were set beforehand. A value's is in brackets, and changes between compositions or stresses have to be within 50% of their size, with 80% going the right way.", "The lattice constant a, against AlScN and GaScN films: 0.8% off on 13 values (mark 1%); the changes are 31% off; 9 of 9 go the right way. This met our marks.", "The ratio c/a, against AlScN, AlBN, GaScN and ZnMgO films: 0.9% off on 20 values (mark 1.5%); the changes are 33% off; 12 of 12 go the right way. This met our marks.", "The HSE06 gap, against AlScN, AlBN, AlYN and ZnMgO films: 12% off on 13 values (mark 10%); the changes are 39% off; 7 of 8 go the right way. This missed our marks.", "The dopant's share past which rock salt is lower than wurtzite, against where it first appears in films: 33% off on 4 values (mark 25%). This missed our marks. It's 49% against 35 to 40% in AlScN, 37% against 58% in ZnMgO, and 19% against 30% in AlCrN.", "Other dopants weren't checked, nor the effects of vacancies or strain.", "VASP's r²SCAN+rVV10 differs by 1% on 7 energies (of 339 meV per formula unit on average).", "In undoped crystals, on 33 energies (of 350 meV per formula unit on average), the differences from the RPA are 3% for r²SCAN+rVV10, 5% for r²SCAN, 9% for PBEsol, 6% for LDA and 4% for HSE06.", "A doped cell's stress-free phases are searched twice, the second time harder. So a lower form may remain.", "Another quasi-random arrangement of the dopants changed 36 energies between phases by 5% on average, and 27 meV per formula unit at most."], "doubts": ["Some of these results are doubtful; see the notes after them."], "energy_over_the_wurtzite_phase_meV_per_formula_unit": {"layered hexagonal (held flat)": {"r²SCAN+rVV10": 300.0, "r²SCAN": 302.2, "PBEsol": 286.6, "LDA": 303.0, "HSE06": 291.9, "methods_agree_on_the_sign": "yes"}, "rock salt": {"r²SCAN+rVV10": 440.9, "HSE06": 517.6, "methods_agree_on_the_sign": "yes among these, but there is no value in r²SCAN, PBEsol and LDA"}, "zinc blende": {"r²SCAN+rVV10": -2.7, "r²SCAN": -2.1, "PBEsol": -2.2, "LDA": -3.6, "HSE06": 0.0, "methods_agree_on_the_sign": "too close to tell"}}, "lowest_of_these": {"r²SCAN+rVV10": "zinc blende", "r²SCAN": "zinc blende", "PBEsol": "zinc blende", "LDA": "zinc blende", "HSE06": "wurtzite or zinc blende (within 2 meV)"}, "changes": {"from": "ZnS, stress-free", "the layered hexagonal (held flat) phase's energy over the wurtzite phase's, in meV per formula unit": {"r²SCAN+rVV10": -49.7, "r²SCAN": -46.7, "PBEsol": -54.6, "LDA": -58.6, "HSE06": -43.2, "methods_agree_on_the_sign": "yes"}, "the zinc blende phase's energy over the wurtzite phase's, in meV per formula unit": {"r²SCAN+rVV10": 3.1, "r²SCAN": 3.2, "PBEsol": 3.4, "LDA": 3.3, "HSE06": 3.2, "methods_agree_on_the_sign": "yes"}, "the wurtzite phase's gap, in eV": {"r²SCAN+rVV10": 0.17, "r²SCAN": 0.18, "PBEsol": 0.15, "LDA": 0.15, "HSE06": 0.14, "methods_agree_on_the_sign": "yes"}, "the wurtzite phase's last filled and first empty levels, in eV": {"HSE06": [-0.26, -0.12]}}, "phases": {"wurtzite": {"search": "PET-MAD relaxed 51 starts, of which 51 kept this phase, and r²SCAN+rVV10 refined 2.", "r²SCAN+rVV10": {"a_A": 3.828, "c_A": 6.265, "c_over_a": 1.637, "mean_u": 0.3748, "least_and_most_buckling_of_a_column_A": [0.7, 0.81], "volume_per_cation_site_A3": 39.75, "by_element": {"Zn": {"coordination": 4.0, "bond_A": 2.332, "bader_charge_e": 0.97}, "Mg": {"coordination": 4.0, "bond_A": 2.42, "bader_charge_e": 1.67}, "S": {"coordination": 4.0, "bond_A": 2.344, "bader_charge_e": -1.09}}}, "r²SCAN": {"a_A": 3.843, "c_A": 6.287}, "PBEsol": {"a_A": 3.821, "c_A": 6.251}, "LDA": {"a_A": 3.777, "c_A": 6.187}, "gap_eV": {"r²SCAN+rVV10": 2.95, "r²SCAN": 2.96, "PBEsol": 2.31, "LDA": 2.34, "HSE06": 3.64}}, "layered hexagonal (held flat)": {"r²SCAN+rVV10": {"a_A": 3.997, "c_A": 5.695, "c_over_a": 1.425, "mean_u": 0.5, "least_and_most_buckling_of_a_column_A": [0.0, 0.0], "volume_per_cation_site_A3": 39.4, "by_element": {"Zn": {"coordination": 3.4, "bond_A": 2.317, "bader_charge_e": 1.01}, "Mg": {"coordination": 4.4, "bond_A": 2.482, "bader_charge_e": 1.69}, "S": {"coordination": 3.5, "bond_A": 2.341, "bader_charge_e": -1.12}}}, "r²SCAN": {"a_A": 3.995, "c_A": 5.823}, "PBEsol": {"a_A": 4.001, "c_A": 5.61}, "LDA": {"a_A": 3.961, "c_A": 5.532}, "gap_eV": {"r²SCAN+rVV10": 2.02, "r²SCAN": 2.16, "PBEsol": 1.4, "LDA": 1.3, "HSE06": 2.7}, "last_filled_and_first_empty_levels'_shifts_from_the_wurtzite_phase_eV": {"HSE06": [0.23, -0.71]}}, "rock salt": {"search": "PET-MAD relaxed 59 starts, of which 17 kept this phase, and r²SCAN+rVV10 refined 5.", "r²SCAN+rVV10": {"a_A": 5.077, "volume_per_cation_site_A3": 32.71, "by_element": {"Zn": {"coordination": 5.9, "bond_A": 2.523, "bader_charge_e": 1.05}, "Mg": {"coordination": 6.0, "bond_A": 2.572, "bader_charge_e": 1.7}, "S": {"coordination": 5.9, "bond_A": 2.531, "bader_charge_e": -1.16}}}, "gap_eV": {"r²SCAN+rVV10": 0.89, "HSE06": 1.43}, "last_filled_and_first_empty_levels'_shifts_from_the_wurtzite_phase_eV": {"HSE06": [0.2, -2.01]}}, "zinc blende": {"search": "PET-MAD relaxed 51 starts, of which 51 kept this phase, and r²SCAN+rVV10 refined 2.", "r²SCAN+rVV10": {"a_A": 5.415, "volume_per_cation_site_A3": 39.7, "by_element": {"Zn": {"coordination": 4.0, "bond_A": 2.331, "bader_charge_e": 0.97}, "Mg": {"coordination": 4.0, "bond_A": 2.418, "bader_charge_e": 1.67}, "S": {"coordination": 4.0, "bond_A": 2.343, "bader_charge_e": -1.08}}}, "r²SCAN": {"a_A": 5.435}, "PBEsol": {"a_A": 5.405}, "LDA": {"a_A": 5.346}, "gap_eV": {"r²SCAN+rVV10": 2.89, "r²SCAN": 2.89, "PBEsol": 2.24, "LDA": 2.28, "HSE06": 3.58}, "last_filled_and_first_empty_levels'_shifts_from_the_wurtzite_phase_eV": {"HSE06": [-0.01, -0.07]}}}, "r²SCAN+rVV10_structure_of_the_wurtzite_phase": {"cell_A": [[11.483, 0.0, 0.0], [0.0, 13.259, 0.0], [0.0, 0.0, 12.53]], "fractional_positions": {"Zn": "0.0008 0.0004 0.9997; 0.1657 0.2488 0.9997; 0.9999 0.1652 0.2504; 0.1643 0.4136 0.2487; 0.9978 0.0002 0.4999; 0.1637 0.2498 0.5004; 0.9992 0.1670 0.7500; 0.1637 0.4138 0.7517; 0.0017 0.5005 0.9986; 0.1644 0.7513 0.9999; 0.0009 0.6686 0.2503; 0.1644 0.9190 0.2483; 0.9985 0.4999 0.5022; 0.1622 0.7519 0.4999; 0.9989 0.6667 0.7497; 0.1633 0.9189 0.7517; 0.3316 0.0004 0.0006; 0.4996 0.2504 0.0016; 0.3317 0.1680 0.2485; 0.5010 0.4114 0.2494; 0.5021 0.2483 0.4982; 0.3318 0.1651 0.7517; 0.3315 0.4975 0.0035; 0.4995 0.7501 0.9983; 0.5000 0.9202 0.2506; 0.5037 0.7519 0.5024; 0.5008 0.9186 0.7500; 0.8343 0.2506 0.9982; 0.6678 0.1649 0.2519; 0.6698 0.9997 0.5006; 0.8341 0.2495 0.5020; 0.6682 0.1659 0.7483; 0.8355 0.4172 0.7508; 0.6666 0.5000 0.9985; 0.8364 0.7491 0.9985; 0.8356 0.9176 0.2515; 0.6699 0.4999 0.5029; 0.8345 0.7496 0.5013; 0.6701 0.6688 0.7510; 0.8358 0.9164 0.7485", "Mg": "0.3325 0.0011 0.4986; 0.5009 0.4131 0.7499; 0.3318 0.6677 0.2482; 0.3322 0.4987 0.4965; 0.3312 0.6685 0.7506; 0.6676 0.0004 0.9985; 0.8350 0.4152 0.2486; 0.6675 0.6688 0.2490", "S": "0.9994 0.0012 0.1861; 0.1646 0.2484 0.1860; 0.9987 0.1658 0.4371; 0.1585 0.4136 0.4346; 0.9993 0.0021 0.6863; 0.1660 0.2484 0.6873; 0.9998 0.1663 0.9363; 0.1662 0.4148 0.9380; 0.0055 0.5040 0.1845; 0.1610 0.7548 0.1852; 0.9991 0.6652 0.4371; 0.1598 0.9159 0.4342; 0.0008 0.5002 0.6885; 0.1593 0.7549 0.6859; 0.0011 0.6657 0.9357; 0.1661 0.9173 0.9379; 0.3323 0.0014 0.1879; 0.5012 0.2460 0.1878; 0.3321 0.1735 0.4344; 0.5079 0.4140 0.4362; 0.3317 0.9990 0.6922; 0.4995 0.2416 0.6841; 0.3332 0.1670 0.9384; 0.4988 0.4166 0.9430; 0.3332 0.4927 0.1898; 0.4998 0.7575 0.1834; 0.3334 0.6740 0.4421; 0.5062 0.9159 0.4365; 0.3274 0.4964 0.6889; 0.5060 0.7532 0.6881; 0.3315 0.6650 0.9449; 0.4943 0.9151 0.9355; 0.6683 0.9997 0.1921; 0.8337 0.2436 0.1844; 0.6690 0.1657 0.4383; 0.8339 0.4157 0.4424; 0.6688 0.9995 0.6878; 0.8338 0.2509 0.6882; 0.6664 0.1728 0.9342; 0.8345 0.4176 0.9378; 0.6618 0.4976 0.1838; 0.8395 0.7536 0.1846; 0.6679 0.6660 0.4427; 0.8340 0.9153 0.4380; 0.6721 0.5029 0.6886; 0.8349 0.7507 0.6873; 0.6675 0.6672 0.9378; 0.8395 0.9139 0.9343"}}, "notes_on_the_results": {"doubts": ["In r²SCAN, the rock salt phase distorted past our own limit of 0.40 Å rms. It ended 0.57 Å rms from that lattice's sites.", "In PBEsol, the rock salt phase distorted past our own limit of 0.40 Å rms. It ended 0.55 Å rms from that lattice's sites.", "In LDA, the rock salt phase distorted past our own limit of 0.40 Å rms. It ended 0.53 Å rms from that lattice's sites."]}, "run_times": ["one phase's search with PET-MAD, and its r²SCAN+rVV10 relaxations in our DFT code, 6 runs (96 atoms): 119 to 678 s each on 8 vCPUs (AMD EPYC, AMD EPYC 9755, Intel Xeon).", "one route's r²SCAN+rVV10 relaxations and elastic bands in our DFT code, with starts and steps from PET-MAD (96 atoms): 992 s on 8 vCPUs (AMD EPYC 9755).", "r²SCAN+rVV10 single points in our DFT code, with a search for lower electronic states and Bader charges (96 atoms): 1,283 s on 8 vCPUs (AMD EPYC 9755).", "the phases, bands and saddle relaxed again in r²SCAN, in our DFT code, with steps from PET-MAD (96 atoms): 1,847 s on 8 vCPUs (AMD EPYC 9755).", "r²SCAN single points in our DFT code, with a search for lower electronic states (96 atoms): 219 s on 8 vCPUs (AMD EPYC 9755).", "the phases, bands and saddle relaxed again in PBEsol, in our DFT code, with steps from PET-MAD (96 atoms): 735 s on 8 vCPUs (AMD EPYC 9755).", "PBEsol single points in our DFT code, with a search for lower electronic states (96 atoms): 125 s on 8 vCPUs (AMD EPYC 9755).", "the phases, bands and saddle relaxed again in LDA, in our DFT code, with steps from PET-MAD (96 atoms): 1,026 s on 8 vCPUs (AMD EPYC 9755).", "LDA single points in our DFT code, with a search for lower electronic states (96 atoms): 129 s on 8 vCPUs (AMD EPYC 9755).", "HSE06 single points in our DFT code, with a search for lower electronic states (96 atoms): 71 s on one H100."]}